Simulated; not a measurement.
{"formula": "TaFeSi", "space_group": "Pnma", "property": "phonon spectrum", "method": {"name": "harmonic phonons by finite displacements in r²SCAN", "program": "The DFT code for the forces and phonopy 4.13 for the interpolation, with our own scripts for the force constants and sums", "known_error": "In our tests on crystals that r²SCAN makes magnetic metals, the highest optical frequency at Γ, without any longitudinal shift, was typically 4% from the measured one and at worst 19% (12 crystals), but it gave a stable ferromagnet (hcp Co) a large imaginary mode in two programs."}, "notes": ["The force constants are from frozen waves at 9 distinct wavevectors, on a superlattice that is at least 14 Å across.", "The electrons are smeared by 0.15 eV, which weakens any anomaly that comes from the Fermi surface.", "The sums over the modes are given whether or not the crystal survives to each temperature, and leave out anharmonicity, thermal expansion, the electrons' part and the spins' part.", "The k-points can move a metal's low modes far: in our tests a denser mesh raised one by half in one metal, and made a large imaginary one real in another.", "An instability that the Fermi surface causes between the calculated wavevectors could be missed, as could a weak one to a uniform strain.", "The Debye temperature is that of a Debye spectrum with the same mean frequency, and can lie far from the usual one, which rests on the sound waves.", "The dispersion's lines are in the reciprocal axes of the conventional cell, and run from Γ up to the wave that doubles the primitive cell. A point with * is interpolated, which is least sure for the lowest branches, and can make a real mode imaginary.", "Wavevectors q are in the reciprocal axes of the conventional cell.", "The values leave out spin–orbit coupling.", "The remaining notes are on the crystal's structure and ground state.", "r²SCAN can give a metal moments that are too large, or that the real one lacks, and can choose the wrong order."], "caution": "The crystal's structure or ground state is in some doubt; see the notes after the results.", "structure": {"cell": {"a": 6.292, "b": 3.513, "c": 7.402}, "sites": [["Ta", "4c", 0.0329, 0.25, 0.1681], ["Fe", "4c", 0.1374, 0.25, 0.5639], ["Si", "4c", 0.2672, 0.25, 0.8697]], "relaxed_in": "r²SCAN", "starting_structure": "a calculated one from the Materials Project"}, "values": {"has_imaginary_modes": false, "highest_frequency_cm-1": 440, "optical_frequencies_at_gamma_cm-1": [99, 104, 116, 123, 128, 133, 135, 138, 145, 167, 183, 185, 192, 197, 204, 208, 214, 232, 241, 251, 260, 357, 383, 398, 409, 410, 412, 412, 413, 414, 419, 419, 423], "frequencies_at_zone_boundary_cm-1": {"q = (0, 0, 1/2)": [69, 69, 74, 74, 106, 106, 121, 121, 137, 137, 139, 139, 173, 173, 187, 187, 190, 190, 218, 218, 236, 236, 249, 249, 388, 388, 398, 398, 408, 408, 414, 414, 417, 417, 420, 420], "q = (1/2, 0, 0)": [74, 74, 96, 96, 112, 112, 116, 116, 130, 130, 138, 138, 170, 170, 178, 178, 203, 203, 206, 206, 241, 241, 260, 260, 376, 376, 399, 399, 404, 404, 410, 410, 415, 415, 421, 421], "q = (1/2, 0, 1/2)": [94, 94, 105, 105, 107, 107, 114, 114, 136, 136, 136, 136, 171, 171, 177, 177, 197, 197, 221, 221, 233, 233, 254, 254, 393, 393, 394, 394, 408, 408, 411, 411, 414, 414, 416, 416], "q = (1/2, 1/2, 1/2)": [95, 95, 95, 95, 131, 131, 131, 131, 136, 136, 136, 136, 157, 157, 157, 157, 215, 215, 215, 215, 234, 234, 234, 234, 392, 392, 392, 392, 405, 405, 405, 405, 434, 434, 434, 434], "q = (0, 1/2, 1/2)": [105, 105, 121, 121, 121, 121, 124, 124, 128, 128, 144, 144, 154, 154, 172, 172, 204, 204, 223, 223, 231, 231, 234, 234, 389, 389, 390, 390, 409, 409, 411, 411, 434, 434, 435, 435], "q = (0, 1/2, 0)": [107, 107, 110, 110, 121, 121, 133, 133, 134, 134, 134, 134, 149, 149, 170, 170, 203, 203, 226, 226, 237, 237, 240, 240, 386, 386, 389, 389, 410, 410, 411, 411, 432, 432, 440, 440], "q = (1/2, 1/2, 0)": [108, 108, 108, 108, 115, 115, 115, 115, 137, 137, 137, 137, 158, 158, 158, 158, 216, 216, 216, 216, 238, 238, 238, 238, 390, 390, 390, 390, 405, 405, 405, 405, 435, 435, 435, 435]}, "dispersion_cm-1": {"(ζ, 0, 0)": {"ζ = 0": [0, 0, 0, 99, 104, 116, 123, 128, 133, 135, 138, 145, 167, 183, 185, 192, 197, 204, 208, 214, 232, 241, 251, 260, 357, 383, 398, 409, 410, 412, 412, 413, 414, 419, 419, 423], "ζ = 1/4*": [40, 52, 73, 97, 104, 116, 118, 125, 130, 135, 137, 143, 168, 176, 179, 196, 200, 200, 205, 211, 237, 242, 255, 261, 363, 383, 399, 405, 406, 409, 411, 412, 412, 418, 421, 421], "ζ = 1/2": [74, 74, 96, 96, 112, 112, 116, 116, 130, 130, 138, 138, 170, 170, 178, 178, 203, 203, 206, 206, 241, 241, 260, 260, 376, 376, 399, 399, 404, 404, 410, 410, 415, 415, 421, 421]}, "(0, ζ, 0)": {"ζ = 0": [0, 0, 0, 99, 104, 116, 123, 128, 133, 135, 138, 145, 167, 183, 185, 192, 197, 204, 208, 214, 232, 241, 251, 260, 357, 383, 398, 409, 410, 412, 412, 413, 414, 419, 419, 423], "ζ = 1/4*": [80, 88, 107, 109, 109, 112, 113, 125, 135, 138, 139, 140, 167, 172, 177, 181, 191, 203, 214, 221, 235, 239, 246, 254, 365, 385, 391, 406, 409, 410, 412, 414, 423, 425, 427, 431], "ζ = 1/2": [107, 107, 110, 110, 121, 121, 133, 133, 134, 134, 134, 134, 149, 149, 170, 170, 203, 203, 226, 226, 237, 237, 240, 240, 386, 386, 389, 389, 410, 410, 411, 411, 432, 432, 440, 440]}, "(0, 0, ζ)": {"ζ = 0": [0, 0, 0, 99, 104, 116, 123, 128, 133, 135, 138, 145, 167, 183, 185, 192, 197, 204, 208, 214, 232, 241, 251, 260, 357, 383, 398, 409, 410, 412, 412, 413, 414, 419, 419, 423], "ζ = 1/4*": [37, 40, 58, 94, 98, 109, 125, 132, 135, 136, 138, 140, 169, 180, 185, 188, 194, 198, 208, 225, 230, 243, 243, 256, 369, 387, 396, 408, 409, 409, 412, 414, 416, 416, 418, 423], "ζ = 1/2": [69, 69, 74, 74, 106, 106, 121, 121, 137, 137, 139, 139, 173, 173, 187, 187, 190, 190, 218, 218, 236, 236, 249, 249, 388, 388, 398, 398, 408, 408, 414, 414, 417, 417, 420, 420]}}, "density_of_states": {"bin_width_cm-1": 25, "percent_of_modes": [0, 0, 1, 5, 13, 14, 7, 7, 7, 10, 2, 0, 0, 0, 1, 10, 17, 6]}, "mean_frequency_cm-1": 244, "mean_frequency_by_element_cm-1": {"Ta": 133, "Fe": 221, "Si": 377}, "debye_temperature_of_the_mean_frequency_K": 468, "widest_gap_cm-1": 96, "branch_groups": [{"branches": 24, "range_cm-1": [0, 261], "kinetic_energy_percent": {"Ta": 49, "Fe": 45}}, {"branches": 12, "range_cm-1": [357, 440], "kinetic_energy_percent": {"Si": 87}}], "zero_point_energy_meV_per_atom": 45.3, "vibrational_free_energy_meV_per_atom": {"50 K": 45, "100 K": 43, "200 K": 30, "298 K": 7, "600 K": -103, "1000 K": -306}, "vibrational_entropy_J_per_K_mol_atoms": {"50 K": 1.7, "100 K": 7.2, "200 K": 17.9, "298 K": 26.1, "600 K": 42.3, "1000 K": 54.8}, "isochoric_heat_capacity_J_per_K_mol_atoms": {"50 K": 4.5, "100 K": 11.6, "200 K": 19.0, "298 K": 21.8, "600 K": 24.1, "1000 K": 24.6}, "isochoric_specific_heat_at_298_K_J_per_g_K": 0.247, "mean_on_site_force_constant_N_per_m": {"Ta": 221, "Fe": 180, "Si": 247}, "rms_displacement_along_one_axis_at_298_K_Å": {"Ta": 0.057, "Fe": 0.065, "Si": 0.063}, "rms_displacement_along_one_axis_at_0_K_Å": {"Ta": 0.028, "Fe": 0.039, "Si": 0.043}, "rms_displacement_by_axis_at_298_K_Å": {"Ta": {"a": 0.055, "b": 0.058, "c": 0.057}, "Fe": {"a": 0.061, "b": 0.075, "c": 0.058}, "Si": {"a": 0.061, "b": 0.06, "c": 0.066}}}, "ground_state": {"method": "r²SCAN", "program": "dft", "energy_above_hull_meV_per_atom": 0, "magnetic_order": "antiferromagnetic"}, "notes_on_the_results": {"notes": ["The zone's boundary is listed only where a wave doubles the cell. The softest mode there has 74% of its kinetic energy on Ta and 16% on Fe, and moves the atoms mostly along a. Ta moves furthest.", "The forces are those of its calculated antiferromagnetic order at 0 K.", "The remaining notes are on the crystal's structure and ground state.", "Learned potentials relaxed some other structures of this formula and put them higher, and DFT didn't calculate them, so one may still be lower."]}, "run_times": {"this_property": ["r²SCAN single point, 69 runs (spin-polarised): from 56 s (12 atoms, 720 k-points) to 21 min (48 atoms, 180 k-points) on 16 vCPUs, summing to 6.9 h.", "phonopy, phonon spectrum and thermal properties from given force constants (12 atoms): 2 s on 4 vCPUs (AMD EPYC).", "phonopy, phonon density of states from given force constants (12 atoms): 2 s on 4 vCPUs (AMD EPYC).", "phonopy, phonon dispersion from given force constants (12 atoms): 2 s on 4 vCPUs (AMD EPYC).", "Together these used 111 vCPU-hours."]}}